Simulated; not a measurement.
{"formula": "Na2YbGeO4", "space_group": "I-42m", "property": "relaxed structure and formation energy", "method": {"name": "r²SCAN", "program": "dft", "known_error": "On oxides and halides in our tests, it missed measured formation enthalpies by 0.07 eV per atom and volumes by 1% on average. Its competing phases and elements may have used any of our builds. Put on one zero, their energies agreed within 0.13 meV per atom in nine of ten, but about one magnetic run in fifty ended in another state."}, "notes": ["The hull is built from a list of measured and predicted phases of these elements, in the same method. Most of those were relaxed by a learned potential and then loosely by DFT, which in a few left the potential's cell as it was.", "The formation energy is relative to bcc Na, fcc Yb, diamond Ge and O₂ molecules.", "Our list of phases has no other structure of this formula, so none was compared.", "r²SCAN binds trivalent Yb too weakly, by about 0.6 eV for each Yb atom beyond its usual error, and divalent YbCl₂ by 0.4, in our tests against measurement."], "caution": "Some of these results are doubtful; see the notes after them.", "values": {"formation_energy_eV_per_atom": -2.196, "energy_above_hull_meV_per_atom": 146, "cohesive_energy_eV_per_atom": 4.62, "band_gap_eV": 0.05, "gap_is_direct": true, "least_direct_gap_eV": 0.05, "density_g_per_cm3": 4.95, "volume_Å3_per_atom": 14.92, "magnetic_order": "none", "formation_energy_with_spin_orbit_eV_per_atom": -2.196, "band_gap_with_spin_orbit_eV": 0.0, "states_at_fermi_level_with_spin_orbit_per_eV_per_atom": null, "dimensions_of_bonding": 3, "is_polar": false, "nearest_neighbours_Å": {"Ge–O": 1.78, "Yb–O": 2.23, "Na–O": 2.3}, "neighbours": {"Na": "4 O at 2.30 Å [NaO₄ tetrahedron, angles 97 to 116°]", "Yb": "4 O at 2.23 Å [YbO₄ tetrahedron, angles 103 to 124°]", "Ge": "4 O at 1.78 Å [GeO₄ tetrahedron]", "O": "1 Ge at 1.78 Å, 1 Yb at 2.23 Å and 2 Na at 2.30 Å"}, "shortest_distances_of_other_pairs_Å": {"Na–Na": 3.41, "Yb–Ge": 3.41, "Na–Yb": 3.52, "Na–Ge": 3.52}, "lowest_mixture_of_other_formulas": [{"formula": "Na2GeO3", "space_group": "Cmc2_1", "share_of_atoms": 0.562, "formation_energy_eV_per_atom": -1.948, "structure_is_from": "the Materials Project"}, {"formula": "NaYbO2", "space_group": "R-3m", "share_of_atoms": 0.25, "formation_energy_eV_per_atom": -2.818, "structure_is_by_analogy": true}, {"formula": "Yb2O3", "space_group": "Ia-3", "share_of_atoms": 0.156, "formation_energy_eV_per_atom": -3.469, "structure_is_from": "the Materials Project"}, {"formula": "Ge", "share_of_atoms": 0.031}], "energy_above_that_mixture_meV_per_atom": 146}, "structure": {"cell": {"a": 4.815, "c": 10.295}, "sites": [["Na", "4d", 0, 0.5, 0.25], ["Yb", "2a", 0, 0, 0], ["Ge", "2b", 0, 0, 0.5], ["O", "8i", 0.2108, 0.2108, 0.3979]], "relaxed_in": "r²SCAN", "before_relaxation": {"source": "a calculated one from the Alexandria database", "space_group": "I-42m", "cell": {"a": 4.86, "c": 10.228}, "sites": [["Na", "4d", 0, 0.5, 0.25], ["Yb", "2a", 0, 0, 0], ["Ge", "2b", 0, 0, 0.5], ["O", "8i", 0.2117, 0.2117, 0.3977]]}}, "notes_on_the_results": {"notes": ["DFT reaches this structure both by itself and after a learned potential has taken the relaxation's first steps. No distortion of lower symmetry was looked for, except any that an order of spins or orbitals brings, so the crystal may be unstable against one.", "The values with spin–orbit coupling rest on a further run, with no atom moved. All the others leave it out. The states vary steeply with energy near the Fermi level, so their average can be far from the density at that level itself.", "With a gap as narrow as this crystal's, r²SCAN can put the wrong valley lowest, as it does in Ge.", "Through its 4 O, Na shares corners with 4 Na (Na–O–Na 96°), 4 Yb and 4 Ge. Through its 4 O, Yb shares corners with 8 Na and 4 Ge. Through its 4 O, Ge shares corners with 8 Na and 4 Yb.", "No moments survive from a start with parallel spins.", "The band gap is direct, at Γ. r²SCAN puts ytterbium's filled 4f states too high, so the real gap may be much wider than r²SCAN's.", "With spin–orbit coupling any gap is at most 0.01 eV."]}, "run_times": {"relaxation_and_ground_state": ["The learned potential PET-MAD, first guess at the structure, which DFT may not use (8 atoms): 11 s on 4 vCPUs (Intel Xeon).", "r²SCAN single point, 3 runs (8 atoms, spin-polarised): from 7 s (147 k-points, light settings) to 25 s (75 k-points) on 4 vCPUs, summing to 56 s.", "r²SCAN relaxation, 2 runs (8 atoms, 400 k-points): 21 s (2 steps) and 43 s (6 steps) on 4 vCPUs (Intel Xeon).", "r²SCAN relaxation, 2 runs (8 atoms, 128 k-points, spin-polarised, 4 steps): 97 s to 1.9 min each on 4 vCPUs (Intel Xeon).", "r²SCAN single point, 3 runs (8 atoms): from 4 s (147 k-points, light settings) to 18 s (800 k-points) on 4 vCPUs, summing to 32 s.", "r²SCAN single point with band energies, 2 runs (8 atoms, 400 k-points): 6 s (bands at 3 k-points) and 14 s (bands at 199 k-points) on 4 vCPUs (AMD EPYC).", "r²SCAN+SOC single point with band energies (8 atoms, 245 k-points, bands at 9 k-points): 6 s on 16 vCPUs (AMD EPYC).", "r²SCAN+SOC single point with density of states (8 atoms, 147 k-points, 1,176-point k-mesh for the density of states): 28 s on 16 vCPUs (AMD EPYC).", "Together these used 35 vCPU-minutes."]}}